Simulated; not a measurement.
{"series": "Ca on C's site in 4H-SiC, at each charge, as a scatterer of heat", "what_changes": "the charge", "about": "These values are gathered from the members' own records, and the series may have further members that aren't given here. A pair of members is compared in the methods that have both. The methods disagree on it if two put it in opposite orders, each by more than any stated margin, and it's otherwise too close to tell if one is within that margin. Signs are counted likewise. A percentage is null where the mean size is within the margin. Agreement between methods doesn't show that they're right.", "quantities": [{"quantity": "the thermal resistivity that 1e20 defects per cm³ add at 300 K, in m K/kW", "methods_and_checks": ["Each value is from VASP's force constants in that method, our T-matrix for one defect, and phono3py's Boltzmann equation, with our own sum over the three lowest branches. HSE06 and PBEsol take part of their force constants from r²SCAN, so the three aren't independent. Scattering by free carriers is left out, and for dopants that give them the measured added resistivity is typically four times r²SCAN's. For other impurities r²SCAN's is typically off by a factor of 1.6, either way. Both missed our pass mark of 1.5. Defects nearly always lower the conductivity, so the tally of signs says little here."], "members": [{"member": "a charge of +3", "note": "It's rough in every method, for a reason that its own record gives. It's at 2b (0.3333, 0.6667, 0.4381). In r²SCAN the guest has moved 1.0 Å off the site of the C that it replaces, so it isn't a plain substitution.", "r²SCAN": 5.66, "HSE06": 6.32, "PBEsol": 5.92}, {"member": "a charge of +2", "note": "It's rough in every method, for a reason that its own record gives. It's at 2b (0.3333, 0.6667, 0.4381). In r²SCAN the guest has moved 1.0 Å off the site of the C that it replaces, so it isn't a plain substitution.", "r²SCAN": 5.07, "HSE06": 5.08, "PBEsol": 5.42}, {"member": "a charge of −1", "note": "It's rough in r²SCAN, for a reason that its own record gives. It's at 2b (0.3333, 0.6667, 0.4381). In r²SCAN the guest has moved 0.9 Å off the site of the C that it replaces, so it isn't a plain substitution.", "r²SCAN": 4.86}], "agreement": {"all methods": {"on_each_member's_sign": {"agree": 2, "disagree": 0}, "on_each_pair's_order": {"agree": 1, "disagree": 0}}, "HSE06 against r²SCAN": {"on_each_member's_sign": {"agree": 2, "disagree": 0}, "on_each_pair's_order": {"agree": 1, "disagree": 0}, "mean_difference": 0.335, "mean_absolute_difference_as_percent_of_the_mean_size": 6.2, "mean_absolute_difference_in_changes_between_members_as_percent_of_their_mean_size": 110.2}, "PBEsol against r²SCAN": {"on_each_member's_sign": {"agree": 2, "disagree": 0}, "on_each_pair's_order": {"agree": 1, "disagree": 0}, "mean_difference": 0.305, "mean_absolute_difference_as_percent_of_the_mean_size": 5.7, "mean_absolute_difference_in_changes_between_members_as_percent_of_their_mean_size": 15.3}}}, {"quantity": "the fall in the conductivity, as a mean over directions, at 300 K with 1e20 defects per cm³, in per cent", "methods_and_checks": ["Each value is from VASP's force constants in that method, our T-matrix for one defect, and phono3py's Boltzmann equation, with our own sum over the three lowest branches. HSE06 and PBEsol take part of their force constants from r²SCAN, so the three aren't independent. Scattering by free carriers is left out, and for dopants that give them the measured added resistivity is typically four times r²SCAN's. For other impurities r²SCAN's is typically off by a factor of 1.6, either way. Both missed our pass mark of 1.5. Defects nearly always lower the conductivity, so the tally of signs says little here."], "members": [{"member": "a charge of +3", "note": "It's rough in every method, for a reason that its own record gives. It's at 2b (0.3333, 0.6667, 0.4381). In r²SCAN the guest has moved 1.0 Å off the site of the C that it replaces, so it isn't a plain substitution.", "r²SCAN": 70.0, "HSE06": 74.1, "PBEsol": 71.0}, {"member": "a charge of +2", "note": "It's rough in every method, for a reason that its own record gives. It's at 2b (0.3333, 0.6667, 0.4381). In r²SCAN the guest has moved 1.0 Å off the site of the C that it replaces, so it isn't a plain substitution.", "r²SCAN": 67.6, "HSE06": 69.7, "PBEsol": 69.2}, {"member": "a charge of −1", "note": "It's rough in r²SCAN, for a reason that its own record gives. It's at 2b (0.3333, 0.6667, 0.4381). In r²SCAN the guest has moved 0.9 Å off the site of the C that it replaces, so it isn't a plain substitution.", "r²SCAN": 66.7}], "agreement": {"margin": 1.0, "all methods": {"on_each_member's_sign": {"agree": 2, "disagree": 0}, "on_each_pair's_order": {"agree": 1, "disagree": 0}}, "HSE06 against r²SCAN": {"on_each_member's_sign": {"agree": 2, "disagree": 0}, "on_each_pair's_order": {"agree": 1, "disagree": 0}, "mean_difference": 3.1, "mean_absolute_difference_as_percent_of_the_mean_size": 4.5, "mean_absolute_difference_in_changes_between_members_as_percent_of_their_mean_size": 83.3}, "PBEsol against r²SCAN": {"on_each_member's_sign": {"agree": 2, "disagree": 0}, "on_each_pair's_order": {"agree": 1, "disagree": 0}, "mean_difference": 1.3, "mean_absolute_difference_as_percent_of_the_mean_size": 1.9, "mean_absolute_difference_in_changes_between_members_as_percent_of_their_mean_size": 25.0}}}, {"quantity": "the guest's mean stiffness against being moved alone, as a change in per cent from that of the atom that it replaces", "methods_and_checks": ["Each value is from VASP's force constants in that method, our T-matrix for one defect, and phono3py's Boltzmann equation, with our own sum over the three lowest branches. HSE06 and PBEsol take part of their force constants from r²SCAN, so the three aren't independent. Scattering by free carriers is left out, and for dopants that give them the measured added resistivity is typically four times r²SCAN's. For other impurities r²SCAN's is typically off by a factor of 1.6, either way. Both missed our pass mark of 1.5."], "members": [{"member": "a charge of +3", "note": "It's rough in every method, for a reason that its own record gives. It's at 2b (0.3333, 0.6667, 0.4381). In r²SCAN the guest has moved 1.0 Å off the site of the C that it replaces, so it isn't a plain substitution.", "r²SCAN": -47.0, "HSE06": -47.0, "PBEsol": -47.0}, {"member": "a charge of +2", "note": "It's rough in every method, for a reason that its own record gives. It's at 2b (0.3333, 0.6667, 0.4381). In r²SCAN the guest has moved 1.0 Å off the site of the C that it replaces, so it isn't a plain substitution.", "r²SCAN": -44.0, "HSE06": -44.0, "PBEsol": -44.0}, {"member": "a charge of −1", "note": "It's rough in r²SCAN, for a reason that its own record gives. It's at 2b (0.3333, 0.6667, 0.4381). In r²SCAN the guest has moved 0.9 Å off the site of the C that it replaces, so it isn't a plain substitution.", "r²SCAN": -44.0}], "agreement": {"margin": 2.0, "all methods": {"on_each_member's_sign": {"agree": 2, "disagree": 0}, "on_each_pair's_order": {"agree": 1, "disagree": 0}}, "HSE06 against r²SCAN": {"on_each_member's_sign": {"agree": 2, "disagree": 0}, "on_each_pair's_order": {"agree": 1, "disagree": 0}, "mean_difference": 0.0, "mean_absolute_difference_as_percent_of_the_mean_size": 0.0, "mean_absolute_difference_in_changes_between_members_as_percent_of_their_mean_size": 0.0}, "PBEsol against r²SCAN": {"on_each_member's_sign": {"agree": 2, "disagree": 0}, "on_each_pair's_order": {"agree": 1, "disagree": 0}, "mean_difference": 0.0, "mean_absolute_difference_as_percent_of_the_mean_size": 0.0, "mean_absolute_difference_in_changes_between_members_as_percent_of_their_mean_size": 0.0}}}]}